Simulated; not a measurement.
{"formula": "Ta2NiTe6", "space_group": "C2/m", "property": "band gap", "method": {"name": "HSE06, without phonons or spin–orbit coupling, but for the values that name the coupling", "program": "dft", "known_error": "In our tests HSE06 closed several narrow gaps, of up to 0.3 eV, and an optical one of 0.75 eV. A zero can also be false where the real crystal has a lower symmetry."}, "notes": ["The calculation keeps the crystal's symmetry, so it could miss a gap that needs orbitals or charges to order, or atoms to pair."], "values": {"band_gap_eV": 0.0, "band_gap_with_spin_orbit_eV": 0.0}, "structure": {"cell": {"a": 13.708, "b": 3.609, "c": 11.201, "beta": 118.3}, "sites": [["Ni", "2a", 0, 0, 0], ["Ta", "4i", 0.3275, 0, 0.7164], ["Te", "4i", -0.0017, 0, 0.2237], ["Te", "4i", 0.2068, 0, 0.1168], ["Te", "4i", 0.3386, 0, 0.4609]], "relaxed_in": "r²SCAN+rVV10", "starting_structure": "a guess, made by putting other elements into a structure that a learned potential had relaxed, and scaling its cell"}, "ground_state": {"method": "r²SCAN+rVV10", "program": "dft", "energy_above_hull_meV_per_atom": 57, "band_gap_eV": 0.0, "band_gap_with_spin_orbit_eV": 0.0, "magnetic_order": "none"}, "notes_on_the_results": {"notes": ["The valence and conduction bands overlap, by at least 0.51 eV.", "When HSE06 is made self-consistent with spin–orbit coupling, any gap is still under 0.05 eV."]}, "run_times": {"this_property": ["HSE06 single point with band energies (9 atoms, 81 k-points, bands at 9 k-points): 42 s on 16 vCPUs (AMD EPYC).", "HSE06 single point (9 atoms, 81 k-points): 28 s on 16 vCPUs (AMD EPYC).", "HSE06+SOC single point with band energies (9 atoms, 81 k-points, bands at 3 k-points): 3.5 min on 32 vCPUs (AMD EPYC).", "Together these used 2.2 vCPU-hours."]}}